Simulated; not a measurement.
{"fragment": "SiClI", "formula": "SiClI", "face": "TaSi₂(10-12)", "about": "Part of a network of reactions for the thermal atomic layer deposition of TaSi2 on itself. The slab was cut from the crystal at rev-vdW-DF2's lattice (a = 4.800, c = 6.586 Å), and is 7.6 Å thick, with its lowest 52% of atoms held and Si outermost. In rev-vdW-DF2 it had the lowest surface energy of 24 endings of 6 low-index faces that aren't polar, each in its smallest cell, at chemical potentials midway between those of the film's equilibria with its two neighbouring solids. In rev-vdW-DF2's tests of this slab with Cl, CO and an adatom, a finer k-mesh than the energies' moved an energy of adsorption by up to 0.009 eV (0.6%), a wider cell (where the site was the same) by 0.01 eV (0.7%), and more held layers by 0.06 eV (3.8%), where the percentages are of those energies' mean size.", "method": "Plane-wave PAW DFT. rev-vdW-DF2 made the structures and vibrations, from starts that learned potentials proposed, and r²SCAN+rVV10, optB88-vdW and RPBE are single points on those structures. optB88-vdW is close kin to rev-vdW-DF2, so their agreement shows little, and RPBE has no dispersion, so it binds large fragments too weakly. A star marks what is adsorbed. Each fragment is alone in its cell on a clean face, where a film that grows is crowded and rough. Energies are electronic, with no zero-point energy unless they say so. The slab is Ta27Si60, with its lowest 45 atoms held, in a cell of 1.53 nm² by 25 Å, with a dipole correction. Its k-mesh is 2×2 shifted for structures and 3×3 shifted for energies, which are extrapolated from a Gaussian smearing of 0.2 eV. Each energy had a search for lower electronic states. rev-vdW-DF2's also tested for a magnet, and the other methods have spin only where it found one. Free molecules and solids were relaxed in rev-vdW-DF2 too, in cells and meshes of their own, and each method has one cutoff for them and the slab. Atoms count as bonded within 1.22 times the sum of their covalent radii plus 0.1 Å, and hollows of different stacking aren't told apart. Wavenumbers are with the slab held still, so by the reduced mass the stretch of a bond to one of its atoms is too low, by up to about half where that atom is much the lighter.", "search": "The learned potential PET-MAD relaxed 112 starts, which were made by docking it at random sites. It then tried 64 changes to the lowest. Another learned potential relaxed 144 more starts. DFT relaxed 5 of the proposed structures.", "known_errors": ["Against 9 binding energies of H, O and small molecules on Ru, Rh and Ir, derived from measurements, the mean absolute error was 0.33 eV (29% of the mean size) in rev-vdW-DF2, 0.49 (43%) in r²SCAN+rVV10, 0.33 (29%) in optB88-vdW and 0.29 (25%) in RPBE. In rev-vdW-DF2, all of them were too strong. RPBE's error is mostly that of NH₃ and two alkanes, which it binds too weakly or not at all. In rev-vdW-DF2, 7 differences between them of over 0.2 eV (0.61 on average) were 25% off, and 100% had the right sign. So rev-vdW-DF2 missed our pass mark (0.2 eV and 25%, with differences under 50% off and 85% right in sign). Trends between faces are barely tested. No measured case had a halogen, a precursor or a large ligand, or was on Mo or a compound.", "A random 75 early fragments were searched again, about three times as hard and from another seed. In rev-vdW-DF2 that found a state over 0.1 eV lower (3% of a mean formation energy) in 6 of them, by at most 0.8 eV. The larger ones among them had had about 50 to 65 starts on PET-MAD, where later ones have 112."], "first_starts_that_became_something_else_on_PET-MAD": {"SiCl* + I*": 30, "SiI* + Cl*": 9, "Cl* + I* + Si*": 8}, "formation_energy_eV": {"reaction": "HCl(g) + SiH4(g) + HI(g) → SiClI* + 3 H2(g)", "rev-vdW-DF2": -2.28, "r²SCAN+rVV10": -2.3, "optB88-vdW": -2.23, "RPBE": -1.34, "range": "0.96 eV, 47% of their mean size (0.07 eV without RPBE)", "signs": "agree"}, "in_rev-vdW-DF2": {"bonded": "Si to 1 Si and 1 Ta; I to 1 Ta", "bonds_to_the_slab_Å": {"Si2–Si(s)": [2.41], "Si2–Ta(s)": [2.52], "I3–Ta(s)": [3.02]}, "own_bonds_Å": {"Cl1–Si2": 2.08, "Si2–I3": 2.65}, "bader_charge_e": -0.31, "bader_charges_e": {"Cl1": -0.73, "Si2": 0.78, "I3": -0.36}, "work_function_eV": {"clean": 4.94, "with_it": 4.85}, "d_band_centre_of_the_bonded_atoms_when_clean_eV": 0.62, "largest_move_of_a_slab_atom_Å": 0.16, "wavenumbers_cm-1": "32 42 52 79 102 153 189 256 527", "poses_and_their_eV_above_it_on_the_structures_mesh": [["Si to 1 Si and 1 Ta; I to 1 Ta", 0.0], ["Si to 1 Si and 1 Ta", 0.03], ["Cl to 1 Ta; Si to 1 Si and 1 Ta", 0.16]], "structure_Å": "Cl1 0.00 0.00 3.01; Si2 0.24 -1.14 1.28; I3 0.61 -3.58 2.22; Ta(s) -0.18 -1.03 -1.20; Si(s) 2.26 -1.52 0.02; Ta(s) 1.21 -3.95 -0.71"}, "doubts": ["Some of these results are doubtful; see the notes after them."], "notes_on_the_results": {"doubts": ["In DFT 2 of its 5 starts didn't stay whole, and the lowest of those became SiCl* + I*, so this minimum may be a high and short-lived one, whose energy is no guide to how strongly the face binds it."]}, "run_times": ["a search for a fragment's poses with the learned potential PET-MAD (90 atoms): 542 s on 16 vCPUs (AMD EPYC).", "relaxations with a learned potential, and not DFT (90 atoms): 19 s on one shared H100.", "rev-vdW-DF2 relaxation of a slab, 6 runs (87 to 90 atoms): 36 to 261 s each on 16 vCPUs (AMD EPYC).", "rev-vdW-DF2 single point on a slab, with a search for lower electronic states, 4 runs (87 to 90 atoms): 24 to 464 s each on 16 vCPUs (AMD EPYC).", "r²SCAN+rVV10 single point on a slab, with a search for lower electronic states, 2 runs (87 to 90 atoms): 135 to 245 s each on 16 vCPUs (AMD EPYC).", "optB88-vdW single point on a slab, with a search for lower electronic states, 2 runs (87 to 90 atoms): 43 to 83 s each on 16 vCPUs (AMD EPYC).", "RPBE single point on a slab, with a search for lower electronic states, 2 runs (87 to 90 atoms): 48 to 79 s each on 16 vCPUs (AMD EPYC).", "rev-vdW-DF2 force constants of an adsorbate by finite differences in the DFT code (90 atoms): 548 s on 16 vCPUs (AMD EPYC)."]}